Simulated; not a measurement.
{"material": "amorphous Zr₈₀B₂₀", "family": "amorphous metals", "design": {"base": "Zr", "second": "B", "second_percent": 20, "third": null, "third_percent": 0, "fourth": null, "fourth_percent": 0}, "nominal_atomic_percent": {"B": 20.0, "Zr": 80.0}, "method": "One cell of this glass, which learned potentials quenched from the melt and DFT then relaxed. One cell's values scatter about the glass's. So fast a quench leaves more disorder than a real glass has, and the composition may really crystallise or unmix. VASP then calculated the cells in r²SCAN at one k-point, without spin. A cell counts as relaxed if no force is over 0.15 eV/Å. For the moduli, our DFT code relaxed the atoms of this cell further, to a tolerance of 0.01 eV/Å, in r²SCAN at one k-point, at VASP's volume and with spin treated as in VASP. Atoms moved by up to 0.79 Å, so the moduli are of a slightly different structure from the other values'. Our DFT code then relaxed the atoms again under each of six strains, at ±1%. A cell gives no moduli if an atom then moves by over 0.15 Å. One k-point is coarse for a metal, so a finer mesh could move the moduli either way. The moduli are Voigt's averages, an upper bound. Neighbours are counted within the mean of their solid-angle shells (but within 0.4 Å of the sum of their covalent radii for a pair of B or P with B, Si, P or Ge), and their means are over the atoms. The mean bond length averages each kind of bond's median. The formation energy is from the elements' crystals and molecules, whose runs had their own cutoff and k-meshes, with no correction.", "check_against_measurements": {"summary": "Against measurements on amorphous metals, this method's mean error, and its root-mean-square error in a change, were: density 3% high and 9% (31 cases); Young's modulus 9% low and 17% (58 cases, and 2 with no value). Over amorphous materials of all sorts, they were 1% high and 2% for 50 bond lengths, and 1% high and 13% for 53 coordination numbers. No formation energy or thermal conductivity was compared. Magnetisations were compared almost only for alloys rich in Fe, Co and Ni. The spins start parallel, so a dilute alloy can keep a moment here and really be no ferromagnet, as Co₄₅Y₅₅ did, with 0.12 T. Moduli for which DFT relaxed the atoms under strain, as here, weren't compared with measurements. In those that were, a learned potential proposed how the atoms shift, which relaxes them less fully, and so gives stiffer values. So this record's method is probably further below measured moduli, on average, than that comparison shows.", "properties": {"density": {"bar": "missed, with an error in a change of 9%, against a bar of 5.5% and 80% for predicting no change", "least_change_taken_as_resolved": "10%"}, "Young's modulus": {"bar": "unchecked", "least_change_taken_as_resolved": "22%"}}}, "atoms_in_the_cell": {"B": 20, "Zr": 80}, "density_g_per_cm3": 6.306, "youngs_modulus_gpa": 69.41, "mean_coordination": 11.8, "mean_bond_length_angstrom": 3.021, "formation_energy_ev_per_atom": -0.08, "bulk_modulus_gpa": 97.294, "shear_modulus_gpa": 25.129, "failures": [], "structure_from_the_learned_potential": {"cubic_cell_side_angstrom": 12.586, "positions_angstrom": {"B": [[6.433, 9.08, 10.378], [10.047, 1.563, 8.85], [12.252, 6.902, 0.032], [7.062, 3.305, 7.441], [1.334, 4.075, 0.582], [7.796, 0.069, 6.559], [4.424, 2.854, 11.491], [8.791, 11.256, 3.243], [9.406, 3.353, 2.667], [9.06, 2.191, 3.885], [5.744, 7.529, 10.396], [6.383, 5.562, 1.039], [7.014, 0.373, 1.028], [3.077, 6.318, 6.124], [0.077, 2.914, 0.702], [6.108, 5.073, 2.678], [8.072, 8.265, 2.248], [2.593, 8.982, 12.136], [0.936, 3.38, 9.91], [2.402, 7.509, 4.922]], "Zr": [[6.793, 10.547, 2.214], [12.316, 4.741, 11.435], [9.453, 9.057, 4.027], [5.686, 1.406, 6.602], [4.639, 2.651, 3.671], [8.488, 5.763, 2.394], [9.621, 11.8, 8.033], [2.108, 2.069, 11.962], [1.831, 2.916, 2.663], [11.933, 0.598, 7.331], [1.871, 11.532, 11.404], [8.036, 6.929, 9.672], [0.988, 5.436, 4.98], [9.184, 0.629, 1.861], [7.341, 1.196, 8.954], [3.258, 3.77, 6.263], [6.11, 8.278, 7.975], [6.612, 11.031, 8.465], [1.933, 10.119, 5.138], [2.028, 1.797, 8.551], [7.173, 10.574, 5.419], [10.15, 2.925, 0.285], [8.621, 5.272, 7.089], [7.135, 3.063, 1.654], [9.045, 2.194, 6.641], [6.974, 0.668, 3.861], [11.512, 10.782, 2.841], [0.491, 9.368, 0.616], [1.259, 7.644, 10.63], [1.869, 8.151, 7.287], [10.34, 4.395, 4.752], [9.314, 0.391, 11.164], [7.362, 8.017, 12.524], [12.116, 0.361, 0.592], [3.963, 9.499, 10.035], [4.279, 7.297, 12.33], [11.822, 4.898, 2.003], [7.368, 7.03, 4.906], [11.592, 11.052, 10.746], [4.159, 10.478, 0.485], [10.926, 6.208, 8.945], [4.372, 0.373, 10.165], [3.855, 5.744, 3.822], [2.821, 0.776, 5.668], [8.876, 3.559, 9.716], [1.307, 5.309, 8.251], [6.111, 5.06, 11.233], [4.535, 8.412, 5.419], [11.734, 9.032, 8.625], [11.612, 10.193, 5.991], [4.946, 3.307, 9.027], [0.263, 7.862, 3.568], [1.722, 6.403, 1.074], [6.639, 11.332, 11.721], [9.843, 12.489, 4.947], [8.752, 9.937, 10.188], [2.066, 12.168, 2.012], [5.763, 7.58, 2.505], [6.654, 1.961, 11.631], [9.237, 5.528, 12.115], [12.01, 1.541, 10.369], [4.002, 6.468, 8.9], [1.337, 11.176, 8.277], [9.426, 10.349, 0.74], [2.957, 8.833, 2.626], [4.057, 11.054, 7.213], [9.02, 8.699, 7.204], [7.245, 3.81, 4.669], [2.797, 4.769, 10.975], [4.234, 4.207, 1.006], [10.655, 8.042, 11.278], [11.486, 2.085, 3.035], [11.635, 3.548, 8.081], [4.397, 11.402, 3.911], [5.606, 5.404, 6.707], [0.482, 2.664, 5.602], [4.7, 0.878, 1.084], [10.522, 7.742, 1.579], [0.368, 12.549, 4.469], [11.235, 7.127, 6.028]]}}, "structure_relaxed_by_dft": {"cubic_cell_side_angstrom": 12.554, "positions_angstrom": {"B": [[6.6, 9.072, 10.14], [10.05, 1.555, 8.829], [12.407, 7.132, 12.439], [7.09, 3.257, 7.409], [1.351, 4.089, 0.621], [7.762, 12.55, 6.536], [4.289, 2.731, 11.386], [8.819, 11.141, 3.225], [9.157, 3.215, 2.76], [9.055, 2.074, 3.999], [5.73, 7.63, 10.358], [6.335, 5.441, 0.983], [6.913, 0.403, 1.059], [3.096, 6.364, 6.15], [12.549, 2.948, 0.735], [6.018, 4.982, 2.642], [8.133, 8.167, 2.131], [2.585, 8.997, 12.233], [0.694, 3.757, 9.727], [2.394, 7.483, 4.915]], "Zr": [[6.849, 10.471, 2.186], [12.197, 4.926, 11.603], [9.476, 8.952, 3.927], [5.684, 1.381, 6.597], [4.541, 2.576, 3.71], [8.458, 5.603, 2.383], [9.594, 11.723, 7.951], [1.972, 2.016, 12.065], [1.803, 2.81, 2.645], [11.927, 0.614, 7.368], [1.893, 11.476, 11.429], [7.978, 6.843, 9.563], [1.033, 5.423, 5.105], [9.128, 0.583, 1.877], [7.354, 1.071, 9.002], [3.28, 3.751, 6.423], [6.098, 8.289, 7.847], [6.557, 11.038, 8.401], [1.97, 10.118, 5.164], [1.875, 1.931, 8.671], [7.197, 10.515, 5.379], [10.054, 3.064, 0.451], [8.621, 5.208, 6.981], [6.988, 2.981, 1.614], [9.052, 2.102, 6.598], [6.91, 0.662, 3.855], [11.616, 10.765, 2.953], [0.352, 9.42, 0.608], [1.28, 7.815, 10.541], [1.91, 8.251, 7.302], [10.37, 4.303, 4.708], [9.358, 0.485, 11.239], [7.288, 8.079, 12.357], [12.057, 0.33, 0.61], [4.144, 9.557, 10.199], [4.206, 7.223, 12.267], [12.049, 4.886, 2.232], [7.388, 6.993, 4.857], [11.647, 11.239, 10.503], [4.304, 10.427, 0.561], [10.896, 6.051, 8.933], [4.354, 0.421, 10.057], [3.884, 5.72, 3.864], [2.853, 0.683, 5.951], [8.788, 3.534, 9.595], [1.328, 5.492, 8.223], [5.918, 5.176, 11.177], [4.591, 8.372, 5.309], [11.665, 8.996, 8.613], [11.591, 10.069, 5.965], [5.12, 3.354, 8.994], [0.292, 7.858, 3.533], [1.738, 6.472, 1.103], [6.707, 11.392, 11.613], [9.838, 12.396, 4.923], [8.793, 10.041, 10.18], [2.081, 11.985, 2.01], [5.806, 7.501, 2.436], [6.641, 2.028, 11.545], [8.872, 5.411, 11.969], [11.887, 1.899, 10.442], [3.978, 6.619, 8.957], [1.346, 11.192, 8.232], [9.544, 10.211, 0.795], [2.971, 8.824, 2.64], [4.027, 10.782, 7.324], [9.033, 8.628, 7.177], [7.217, 3.748, 4.631], [2.705, 4.639, 10.879], [4.111, 4.173, 1.002], [10.564, 8.009, 11.217], [11.42, 2.02, 3.054], [11.589, 3.591, 7.835], [4.395, 11.444, 3.867], [5.563, 5.435, 6.699], [0.61, 2.585, 5.563], [4.605, 0.916, 0.998], [10.521, 7.379, 1.374], [0.468, 12.522, 4.512], [11.134, 7.017, 5.917]]}}, "run_times": ["tight r²SCAN relaxation in our DFT code, 6 runs (100 atoms): 26 to 74 s each on 16 vCPUs (AMD EPYC).", "r²SCAN relaxations in our DFT code at a strain of each sign, 13 runs (100 atoms): 50 to 259 s each on 16 vCPUs (AMD EPYC, Intel Xeon)."]}